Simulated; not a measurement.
{"material": "amorphous Y₀.₉Ti₀.₁O₁.₅₅ on 4H-SiC", "family": "amorphous insulators on GaN and silicon carbide", "design": {"channel": "4H-SiC", "host": "Y", "guest": "Ti", "share": 0.1, "nitrogen": 0}, "what": "one cell of amorphous Y₀.₉Ti₀.₁O₁.₅₅", "formula": "Ti4Y36O62", "method": "Quenched from the melt with the learned potential PET-MAD, which also gave the vibrations, and relaxed with its cell in r²SCAN (our DFT code). The gap with vibrations is from one snapshot, so its difference from the gap at rest is noisy. A gap is at Γ. It passes over one filled level for every 20 anions, and up to as many empty ones that are spread over fewer than ten atoms. The optical permittivity is from r²SCAN in VASP.", "check_against_measurements": {"summary": "Barriers for holes were compared with 18 photoemission values from three groups, mostly of simple oxides on GaN. A change of insulator within one group's values was 0.63 eV off, against 1.03 eV for predicting no change, but among the metal oxides alone it was hardly better than predicting no change. Barriers for electrons failed the same check (1.6 eV off, no better than no change), and oxynitrides, the interface's own dipole and the other properties are unchecked.", "properties": {"barrier for holes": {"bar": "missed, with an error in a change of 0.63 eV, where 0.5 was allowed and predicting no change gives 1.03", "least_change_taken_as_resolved": "0.65 eV"}}, "failed": {"barrier for electrons": "an error in a change of 1.63 eV, against a bar of 0.50 and 1.60 for predicting no change"}}, "known_limit": "Against 12 measured cases on GaN and SiC, ten of this method's conduction edges were within about 0.8 eV, as often high as low. MgO's was about 3 eV too low, and that of an oxide of Al and Ti 1.5 eV too high. So a change in the barrier for electrons between insulators was no better than predicting none.", "caveats": ["By our own rule, a cell is partly crystallised if its cations' strongest Bragg peak is over half a perfect crystal's. Glassy ones have 0.15 to 0.4 of it, and some lie between.", "The hybrid's gaps of these glasses can miss those of real films by about 2 eV either way. Silica's is 9.9 eV against a measured 8.9 (Afanas'ev and Stesmans, 2000), and MgO's barriers on GaN are 2.3 eV for holes and 0.1 for electrons, against a measured 1.2 and 2.8 (Supardan and colleagues, 2019)."], "quench_ps": 13.8, "partly_crystallised": false, "density_g_cm3": 4.918, "optical_permittivity_zz": 3.919, "gap_ev": {"r2scan": 4.275, "hse06": 5.327, "dielectric_dependent_pbe0": 6.132, "dielectric_dependent_pbe0_with_vibrations": 5.908}, "cations": {"Ti": {"anions_around": 5.0, "median_bond_angstrom": 1.889}, "Y": {"anions_around": 6.222, "median_bond_angstrom": 2.289}}, "largest_force_left_ev_angstrom": 0.023, "structure_from_learned_potential": {"lattice_angstrom": [[11.415, 0.0, 0.0], [0.0, 11.415, 0.0], [0.0, 0.0, 11.415]], "sites_fractional": [["Ti", 0.0597, 0.1199, 0.0559], ["O", 0.9626, 0.2823, 0.0406], ["Y", 0.0486, 0.4433, 0.1511], ["Y", 0.5642, 0.785, 0.0289], ["Y", 0.9748, 0.1539, 0.6404], ["O", 0.6737, 0.0826, 0.1687], ["O", 0.0883, 0.8022, 0.6277], ["Y", 0.3644, 0.5004, 0.8264], ["O", 0.9376, 0.3559, 0.2781], ["O", 0.4651, 0.9037, 0.3318], ["O", 0.9004, 0.0423, 0.791], ["Y", 0.0619, 0.2219, 0.3506], ["O", 0.0514, 0.0659, 0.4743], ["O", 0.1054, 0.9936, 0.9586], ["O", 0.6704, 0.829, 0.1885], ["Y", 0.5057, 0.9921, 0.5093], ["Y", 0.5479, 0.1019, 0.0267], ["Y", 0.9238, 0.9067, 0.926], ["Ti", 0.9063, 0.6317, 0.9303], ["Y", 0.1244, 0.7528, 0.2642], ["O", 0.2644, 0.6658, 0.7828], ["Y", 0.0831, 0.3751, 0.8785], ["O", 0.1219, 0.0955, 0.197], ["O", 0.7235, 0.583, 0.6005], ["Y", 0.2545, 0.4694, 0.3672], ["O", 0.1378, 0.3456, 0.4794], ["O", 0.593, 0.1029, 0.6373], ["O", 0.886, 0.3288, 0.538], ["Y", 0.7209, 0.2137, 0.4989], ["Y", 0.6889, 0.7289, 0.4666], ["O", 0.8233, 0.0604, 0.5701], ["Y", 0.6062, 0.4972, 0.2876], ["Y", 0.1525, 0.5924, 0.6536], ["Y", 0.5425, 0.4636, 0.5783], ["O", 0.6966, 0.9167, 0.3916], ["Y", 0.3193, 0.3011, 0.082], ["O", 0.2967, 0.6407, 0.2684], ["Y", 0.3171, 0.9737, 0.2152], ["Y", 0.8414, 0.4428, 0.6946], ["O", 0.3666, 0.8643, 0.573], ["Y", 0.8897, 0.9698, 0.3974], ["O", 0.6147, 0.3588, 0.4202], ["O", 0.6655, 0.2764, 0.9414], ["Y", 0.3728, 0.737, 0.4202], ["O", 0.9658, 0.5867, 0.5889], ["O", 0.8594, 0.149, 0.3429], ["O", 0.3421, 0.1157, 0.484], ["O", 0.8469, 0.795, 0.7505], ["Y", 0.9199, 0.4884, 0.4156], ["Y", 0.2759, 0.2832, 0.6002], ["O", 0.1734, 0.1263, 0.6847], ["O", 0.3125, 0.9102, 0.8313], ["O", 0.6699, 0.0658, 0.8713], ["O", 0.6954, 0.3796, 0.1662], ["O", 0.7593, 0.5454, 0.868], ["Y", 0.678, 0.6832, 0.7594], ["O", 0.0628, 0.5649, 0.3044], ["O", 0.4489, 0.4276, 0.9825], ["O", 0.531, 0.6198, 0.4298], ["Y", 0.8225, 0.716, 0.1831], ["Y", 0.4544, 0.2461, 0.3494], ["O", 0.4183, 0.416, 0.233], ["O", 0.2024, 0.4174, 0.7372], ["O", 0.0267, 0.7448, 0.9285], ["O", 0.6086, 0.8313, 0.6128], ["O", 0.2224, 0.8743, 0.3709], ["O", 0.872, 0.8011, 0.499], ["O", 0.5841, 0.8237, 0.8454], ["Y", 0.2053, 0.9698, 0.5412], ["O", 0.4813, 0.9413, 0.1013], ["Y", 0.72, 0.9699, 0.7129], ["Ti", 0.6116, 0.961, 0.2609], ["O", 0.5841, 0.115, 0.3838], ["Y", 0.6425, 0.4531, 0.0021], ["O", 0.412, 0.1726, 0.9076], ["Y", 0.3781, 0.5716, 0.1101], ["O", 0.4015, 0.1566, 0.1774], ["O", 0.2215, 0.8349, 0.1243], ["O", 0.3848, 0.3764, 0.476], ["Y", 0.83, 0.1837, 0.9037], ["O", 0.9862, 0.5333, 0.8233], ["O", 0.9374, 0.2891, 0.781], ["Y", 0.2173, 0.7887, 0.9395], ["O", 0.3943, 0.6981, 0.9721], ["O", 0.7992, 0.7562, 0.9869], ["O", 0.918, 0.5707, 0.0743], ["O", 0.1726, 0.2176, 0.9728], ["Y", 0.4223, 0.785, 0.74], ["O", 0.4313, 0.3547, 0.7088], ["O", 0.186, 0.3344, 0.232], ["Ti", 0.9423, 0.748, 0.6243], ["O", 0.2657, 0.6054, 0.5096], ["O", 0.7757, 0.5983, 0.3337], ["Y", 0.8094, 0.23, 0.1835], ["O", 0.9014, 0.0673, 0.0474], ["O", 0.5023, 0.5976, 0.7295], ["O", 0.6766, 0.3393, 0.6687], ["Y", 0.2511, 0.0825, 0.8534], ["O", 0.206, 0.47, 0.0159], ["O", 0.5756, 0.6039, 0.1191], ["Y", 0.5587, 0.2289, 0.7779], ["O", 0.948, 0.8329, 0.2547]]}, "structure_after_r2scan": {"lattice_angstrom": [[11.347, -0.219, 0.366], [-0.219, 11.237, -0.104], [0.366, -0.104, 11.625]], "sites_fractional": [["Ti", 0.0489, 0.1145, 0.0601], ["O", 0.952, 0.2803, 0.0504], ["Y", 0.0415, 0.4513, 0.1623], ["Y", 0.5697, 0.7893, 0.0183], ["Y", 0.9771, 0.1511, 0.6418], ["O", 0.6613, 0.1001, 0.1661], ["O", 0.0921, 0.811, 0.625], ["Y", 0.3657, 0.5019, 0.8323], ["O", 0.9201, 0.367, 0.2902], ["O", 0.4735, 0.9056, 0.3264], ["O", 0.8948, 0.0412, 0.7882], ["Y", 0.046, 0.2336, 0.3611], ["O", 0.0554, 0.0679, 0.4736], ["O", 0.1091, 0.9853, 0.9619], ["O", 0.6774, 0.851, 0.1649], ["Y", 0.5097, 0.9915, 0.5121], ["Y", 0.5386, 0.1066, 0.0288], ["Y", 0.9315, 0.9031, 0.9089], ["Ti", 0.9108, 0.6274, 0.9269], ["Y", 0.1188, 0.7517, 0.2755], ["O", 0.2697, 0.6664, 0.7857], ["Y", 0.0799, 0.3712, 0.8897], ["O", 0.0913, 0.1014, 0.2016], ["O", 0.7335, 0.5793, 0.5823], ["Y", 0.2591, 0.4612, 0.3753], ["O", 0.1502, 0.3316, 0.4879], ["O", 0.5907, 0.1001, 0.6426], ["O", 0.898, 0.3221, 0.5386], ["Y", 0.7281, 0.2117, 0.5029], ["Y", 0.6898, 0.7314, 0.4653], ["O", 0.8237, 0.0568, 0.5699], ["Y", 0.5966, 0.5029, 0.2853], ["Y", 0.1492, 0.5875, 0.6707], ["Y", 0.5491, 0.4591, 0.5751], ["O", 0.7072, 0.9104, 0.38], ["Y", 0.3115, 0.2991, 0.0888], ["O", 0.2932, 0.637, 0.2778], ["Y", 0.3248, 0.9633, 0.2163], ["Y", 0.8513, 0.4332, 0.6975], ["O", 0.3641, 0.8646, 0.5746], ["Y", 0.8999, 0.9701, 0.3936], ["O", 0.6343, 0.3624, 0.4126], ["O", 0.6641, 0.2835, 0.9327], ["Y", 0.3676, 0.7336, 0.4255], ["O", 0.9695, 0.5846, 0.5938], ["O", 0.8556, 0.1467, 0.3445], ["O", 0.3544, 0.1159, 0.486], ["O", 0.8473, 0.7968, 0.7349], ["Y", 0.891, 0.5062, 0.4215], ["Y", 0.2818, 0.2804, 0.603], ["O", 0.1751, 0.1202, 0.6882], ["O", 0.3263, 0.9133, 0.8373], ["O", 0.6589, 0.0662, 0.8735], ["O", 0.6874, 0.3849, 0.1603], ["O", 0.7618, 0.5443, 0.8608], ["Y", 0.6847, 0.6729, 0.7507], ["O", 0.0457, 0.5716, 0.3138], ["O", 0.4457, 0.4306, 0.9859], ["O", 0.5276, 0.6226, 0.4338], ["Y", 0.8202, 0.7282, 0.1742], ["Y", 0.4638, 0.2388, 0.3491], ["O", 0.4146, 0.415, 0.2341], ["O", 0.2053, 0.4143, 0.7461], ["O", 0.0339, 0.7412, 0.9094], ["O", 0.6047, 0.8345, 0.6083], ["O", 0.2269, 0.8733, 0.3739], ["O", 0.8858, 0.7901, 0.483], ["O", 0.5968, 0.8193, 0.8348], ["Y", 0.2064, 0.9728, 0.5412], ["O", 0.4687, 0.9367, 0.0852], ["Y", 0.7143, 0.9677, 0.717], ["Ti", 0.6225, 0.9673, 0.2632], ["O", 0.5957, 0.1141, 0.3869], ["Y", 0.6397, 0.4571, 0.0031], ["O", 0.4064, 0.1785, 0.9202], ["Y", 0.3739, 0.5767, 0.1128], ["O", 0.3914, 0.1549, 0.1846], ["O", 0.2231, 0.8204, 0.1291], ["O", 0.3972, 0.3752, 0.4733], ["Y", 0.8236, 0.1775, 0.912], ["O", 0.9918, 0.5243, 0.8208], ["O", 0.9354, 0.2856, 0.7865], ["Y", 0.223, 0.7881, 0.944], ["O", 0.3997, 0.6911, 0.9665], ["O", 0.8058, 0.754, 0.9779], ["O", 0.92, 0.5732, 0.0704], ["O", 0.166, 0.2164, 0.9773], ["Y", 0.4299, 0.7863, 0.7348], ["O", 0.4332, 0.3508, 0.7092], ["O", 0.1732, 0.3434, 0.2377], ["Ti", 0.9475, 0.749, 0.6121], ["O", 0.2597, 0.5988, 0.5172], ["O", 0.7653, 0.6107, 0.3209], ["Y", 0.8005, 0.2416, 0.1966], ["O", 0.8953, 0.0533, 0.0368], ["O", 0.5072, 0.5953, 0.724], ["O", 0.6795, 0.3407, 0.6636], ["Y", 0.2514, 0.0824, 0.8546], ["O", 0.2018, 0.4713, 0.0214], ["O", 0.5731, 0.613, 0.1202], ["Y", 0.5581, 0.2319, 0.7812], ["O", 0.9522, 0.8365, 0.248]]}, "run_times": ["r²SCAN and HSE06 on the channel's crystal in our DFT code (8 atoms): 8 s on 16 vCPUs (Intel Xeon).", "melt, quench and vibrations of the glass with PET-MAD, 6 runs (102 atoms): 833 to 969 s each on 4 vCPUs (Intel Xeon).", "r²SCAN relaxation of the glass in our DFT code, 6 runs (102 atoms): 126 to 508 s each on 16 vCPUs (AMD EPYC, Intel Xeon).", "levels of the glass in our DFT code, once with HSE06 and twice with dielectric-dependent PBE0, 6 runs (102 atoms): 222 to 388 s each on 16 vCPUs (AMD EPYC, Intel Xeon).", "melt and quench of the insulator on the channel with PET-MAD, 10 runs (272 atoms): 815 to 1,704 s each on 16 vCPUs (AMD EPYC, Intel Xeon).", "r²SCAN relaxation of the stack in our DFT code, 10 runs (368 atoms): 173 to 421 s each on 16 vCPUs (AMD EPYC, Intel Xeon)."]}